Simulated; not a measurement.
{"formula": "Ag2BeSiS4", "space_group": "I-4", "property": "Pockels effect", "method": {"name": "r²SCAN perturbation theory for χ⁽²⁾, the Raman tensors, the Born charges and the vibrations at Γ, in a clamped cell at 0 K and at low optical frequency", "program": "The DFT code, with our own scripts for combining those by Veithen, Gonze and Ghosez's formula", "known_error": "In our tests on ten bulk crystals with gaps over 1.5 eV in r²SCAN, a main entry was typically 16% from the measured one and 0.6 to 1.3 times it, but three or four times off against films of AlN and GaN, and other entries were rougher."}, "notes": ["r is in Voigt's notation, with x, y and z along a, b and c. Symmetry gives the entries that aren't listed, and all change sign in the inverted crystal.", "Each largest value is over all polarisations of the light and directions of the field. The field's sense, which isn't given, is the one that makes r positive, and its parts' signs follow that.", "A field E changes the refractive index n by −n³rE/2.", "The remaining notes are on the crystal's structure and ground state.", "r²SCAN puts Cu's and Ag's filled d levels too high, so such a compound's gap is typically 0.6 to 1.1 eV too narrow, and can close."], "values": {"largest_r_pm_per_V": 2.44, "largest_n3r_pm_per_V": 34.4, "largest_n3r_over_the_permittivity_along_the_field_pm_per_V": 4.1, "of_the_largest_r": {"light_polarised": "at θ = 53° from z and φ = 38° from x", "field": "at θ = 58° from z and φ = 45° from x", "electrons_part_pm_per_V": 1.23, "ions_part_pm_per_V": 1.21, "clamped_permittivity_along_the_field": 8.44, "vibrations_that_give_most": [{"frequency_cm-1": 127, "part_pm_per_V": 0.42, "kinetic_energy": "42% on Ag, 40% on S and 14% on Si"}, {"frequency_cm-1": 265, "part_pm_per_V": 0.24, "kinetic_energy": "70% on S and 18% on Si"}, {"frequency_cm-1": 251, "part_pm_per_V": 0.18, "kinetic_energy": "83% on S and 10% on Si"}]}, "r_pm_per_V": {"r41": -2.14, "r63": -1.94, "r13": -0.51, "r51": -0.27}, "electrons_parts_pm_per_V": {"r41": -1.04, "r63": -0.96, "r13": -0.36, "r51": -0.39}, "ions_parts_pm_per_V": {"r41": -1.1, "r63": -0.98, "r13": -0.15, "r51": 0.12}, "refractive_indices_for_light_polarised": {"across c": 2.454, "along c": 2.352}}, "structure": {"cell": {"a": 5.63, "c": 9.645}, "sites": [["Ag", "2a", 0, 0, 0], ["Ag", "2c", 0, 0.5, 0.25], ["Be", "2b", 0, 0, 0.5], ["Si", "2d", 0, 0.5, 0.75], ["S", "8g", 0.1858, 0.25, 0.6232]], "relaxed_in": "r²SCAN", "starting_structure": "a calculated one from the Alexandria database"}, "ground_state": {"method": "r²SCAN", "program": "dft", "energy_above_hull_meV_per_atom": 0, "magnetic_order": "none"}, "notes_on_the_results": {"notes": ["The electrons' response keeps r²SCAN's own gap, which is about 2.8 eV on its k-mesh, though a mesh can miss the band edges. The cell is clamped, as above its acoustic resonances, so the part that a piezoelectric strain adds is left out.", "The product n³r is largest for about the same light and field as r.", "The ratio of n³r to the clamped permittivity along the field is largest for about the same light and field as r."]}, "run_times": {"this_property": ["r²SCAN DFPT Raman tensors and χ⁽²⁾ with their ground state (8 atoms, 4×4×4 k-mesh, 6×6×6 k-mesh for the field's response in a reduced basis): 4.7 min on 16 vCPUs (AMD EPYC).", "r²SCAN DFPT Γ-point phonons, permittivity and Born charges with their ground state (8 atoms, 5×5×5 k-mesh, 6×6×6 k-mesh for the field's response in a reduced basis): 98 s on 16 vCPUs (AMD EPYC).", "Together these used 1.7 vCPU-hours."]}}